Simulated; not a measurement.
{"material": "amorphous Ta₆₄Si₃₀Te₆ oxide", "nominal_atomic_percent": {"O": 69.88, "Si": 9.04, "Ta": 19.28, "Te": 1.81}, "how_its_cells_were_made": "The learned potential PET-MAD-S 1.6 cooled 6 melts of about 100 atoms (starting temperature 3900 to 4500 K) at 87 to 98 K/ps, with its pressure corrected to DFT's, to 45% of their starting temperature, and then to 300 K in a few ps. VASP, in r²SCAN+rVV10 without spin, then relaxed each glass's atoms and volume at 0 K. Springs kept the hot anions from pairing. So fast a quench leaves more disorder than a real glass has, and the composition may really crystallise or unmix.", "cell": "Number 5 of 6. One cell's values scatter about the glass's.", "atoms_in_the_cell": {"O": 67, "Si": 9, "Ta": 18, "Te": 2}, "structure": {"method": "A learned potential's quench, last relaxed in r²SCAN+rVV10 by our DFT code.", "cubic_cell_side_angstrom": 11.136, "positions_angstrom": {"O": [[3.99, 8.37, 0.46], [9.34, 1.22, 0.85], [7.64, 0.38, 9.57], [0.14, 5.74, 9.42], [7.43, 10.79, 6.31], [9.01, 6.34, 10.52], [9.69, 3.84, 10.96], [4.06, 8.67, 5.96], [3.72, 9.02, 8.98], [10.64, 6.78, 3.27], [1.74, 4.76, 0.06], [4.73, 4.15, 7.01], [2.7, 2.29, 3.09], [2.1, 9.92, 10.61], [6.33, 7.51, 10.22], [7.06, 5.54, 8.32], [2.32, 7.16, 10.08], [7.73, 1.98, 4.14], [5.42, 3.89, 9.66], [7.53, 10.56, 3.56], [9.42, 8.11, 5.16], [3.86, 0.74, 9.65], [6.66, 4.45, 3.65], [0.07, 8.4, 9.44], [5.86, 6.67, 5.08], [7.09, 2.77, 0.36], [1.36, 4.61, 4.26], [0.75, 8.78, 4.31], [2.89, 4.91, 8.93], [0.14, 4.02, 1.82], [8.03, 3.09, 8.85], [5.84, 1.88, 8.08], [0.33, 6.85, 1.0], [6.77, 8.4, 7.79], [1.0, 1.16, 6.44], [5.41, 6.72, 2.75], [0.2, 8.63, 6.83], [6.38, 8.95, 1.38], [9.16, 1.56, 6.42], [0.97, 9.43, 1.75], [1.09, 5.86, 6.88], [5.47, 10.52, 7.99], [3.59, 1.11, 7.05], [6.98, 3.49, 6.08], [0.14, 1.21, 2.93], [0.7, 10.95, 8.72], [4.93, 9.26, 3.72], [9.54, 10.62, 7.9], [4.32, 6.7, 7.77], [0.99, 1.04, 0.38], [2.21, 3.48, 6.47], [10.16, 1.57, 9.43], [2.81, 7.41, 3.04], [6.62, 5.58, 0.85], [8.05, 6.61, 3.55], [8.52, 8.97, 9.39], [4.22, 5.72, 0.1], [10.78, 2.92, 4.64], [1.77, 2.07, 8.69], [3.3, 6.15, 5.4], [10.1, 10.55, 5.07], [10.78, 3.37, 7.33], [9.38, 6.87, 7.79], [9.8, 5.47, 5.34], [5.14, 2.5, 4.2], [4.86, 0.67, 2.35], [4.6, 3.19, 1.62]], "Si": [[2.23, 1.98, 7.11], [2.98, 8.61, 10.36], [6.57, 6.05, 3.76], [4.3, 2.16, 2.84], [10.73, 9.06, 5.39], [6.63, 3.1, 4.55], [9.46, 6.72, 4.33], [2.82, 5.62, 10.36], [4.68, 0.81, 8.23]], "Ta": [[0.15, 4.38, 5.76], [0.91, 3.09, 3.17], [8.49, 0.43, 5.04], [4.18, 7.47, 4.41], [4.86, 8.43, 7.62], [1.96, 0.58, 9.96], [11.01, 5.28, 0.11], [5.72, 4.03, 0.33], [6.49, 3.71, 7.94], [1.0, 7.85, 2.62], [0.03, 7.05, 8.02], [8.72, 2.35, 10.5], [10.61, 1.49, 7.59], [7.95, 6.94, 9.2], [7.5, 10.31, 8.23], [3.25, 5.15, 7.08], [5.53, 7.26, 0.73], [5.96, 10.25, 2.64]], "Te": [[10.26, 9.99, 9.6], [10.77, 0.14, 1.53]]}}, "density": {"method": "The volume that VASP's r²SCAN+rVV10 gave after the learned potential's quench.", "known_error": "It was 4% from the measured density (root mean square) in 45 oxide glasses and dense films.", "g_per_cm3": 5.82}, "thermal_conductivity": {"method": "Calculated by the harmonic theory of Allen and Feldman, in r²SCAN+rVV10 without spin, by our plane-wave PAW DFT code. That relaxed the cell's atoms again at its volume, to 0.003 eV/Å, and found its force constants by perturbation theory, at 500 eV and Γ. They were interpolated to 4×4×4 wavevectors, with the long-ranged forces of the Born charges. A mode's diffusivity sums its couplings to the others by the heat flux, and we gave that sum's delta function a Gaussian's standard deviation of 1.3 meV, which is four spacings of the lower half of the modes. The modes have Bose–Einstein statistics, and the structure is frozen at every temperature. Anharmonicity, the long free paths of sound waves, any electrons' heat and a film's interfaces are left out.", "known_error": "It usually reads low, and it failed its check on films. For about 55 bulk oxide glasses at room temperature, it gave a median 0.8 of the measured value, and 0.65 to 1.1 for eight in ten. About a quarter of those were measured as diffusivities, which we multiplied by our own heat capacities. For 19 oxide and nitride films the median was 0.8 too, but that range was 0.5 to 1.6, and it predicted the changes between one laboratory's films no better than assuming none. In–Zn and In–Ga–Zn oxides read 0.45 to 0.75, and no oxide of Hf or Zr could be checked. Other temperatures are nearly unchecked, and the cold values can be much lower still, as Si₃N₄'s was at 100 K.", "at_300_k_w_per_m_k": 0.587, "along_x_y_and_z_at_300_k_w_per_m_k": [0.581, 0.621, 0.56], "by_temperature_w_per_m_k": {"100 K": 0.314, "150 K": 0.416, "200 K": 0.489, "250 K": 0.544, "300 K": 0.587, "400 K": 0.647, "500 K": 0.684, "600 K": 0.708}}, "dielectric_response": {"method": "Perturbation theory in r²SCAN+rVV10 by our DFT code, on a shifted 2×2×2 mesh, with the ions' part from the harmonic modes at Γ. One soft mode can dominate that part in a cell.", "known_error": "These weren't themselves checked against measurements. In 356 oxide cells both constants were a median 2% above those of a method in VASP, whose static constant erred by about 25% against measured oxides. That one was 1.6 to 1.8 times too high for five of nine films with much La or Zr, and only 0.4 to 0.6 of the four highest measured constants, those of Nb₂O₅, SrTa₂O₆, LaLuO₃ and a bismuth borate.", "electronic_dielectric_constant": 3.58, "static_dielectric_constant": 13.1, "mean_born_charges_e": {"O": -2.19, "Si": 3.73, "Ta": 5.82, "Te": 4.29}}, "run_times": ["r²SCAN+rVV10 relaxation, perturbation theory with a field and Allen–Feldman sums in our DFT code (96 atoms): 574 s on 16 vCPUs (AMD EPYC)."]}